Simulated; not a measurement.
{"formula": "Zr2ON2", "space_group": "P1", "property": "spin–orbit splittings at the band edges", "method": {"name": "r²SCAN with spin–orbit coupling", "program": "dft", "known_error": "In our tests on 11 semiconductors with no atom heavier than tellurium, r²SCAN's split-off energies were typically 5% under the measured ones (in Carrier and Wei, arXiv:cond-mat/0403409), while its gaps are usually too narrow, and its spin splittings have had only one test against measurement (Sakano et al., arXiv:1205.3005)."}, "notes": ["The bands, and so the gap, were made self-consistent with spin–orbit coupling, with no atom moved.", "Coordinates of k are in the reciprocal axes of the conventional cell.", "The remaining notes are on the crystal's structure and ground state.", "The gap in r²SCAN is typically 20 to 30% too narrow, by our tests."], "structure": {"cell": {"a": 8.778, "b": 8.787, "c": 8.788, "alpha": 109.43, "beta": 109.45, "gamma": 109.49}, "sites": [["Zr", "1a", 0, 0, 0], ["Zr", "1a", 0.0086, 0.5193, 0.5016], ["Zr", "1a", 0.0429, 0.2254, 0.7486], ["Zr", "1a", 0.2238, 0.695, 0.9692], ["Zr", "1a", 0.2523, 0.9665, 0.7051], ["Zr", "1a", 0.2632, 0.4754, 0.2249], ["Zr", "1a", 0.284, 0.258, 0.4652], ["Zr", "1a", 0.4683, 0.7306, 0.6819], ["Zr", "1a", 0.4986, 0.4368, 0.9308], ["Zr", "1a", 0.5101, 0.9445, 0.4347], ["Zr", "1a", 0.5323, 0.2269, 0.2615], ["Zr", "1a", 0.7156, 0.1856, 0.961], ["Zr", "1a", 0.7397, 0.9658, 0.2121], ["Zr", "1a", 0.7526, 0.4738, 0.7131], ["Zr", "1a", 0.7825, 0.7568, 0.4586], ["Zr", "1a", 0.9572, 0.7129, 0.1729], ["O", "1a", 0.0149, 0.9683, 0.7528], ["O", "1a", 0.0252, 0.0089, 0.2613], ["O", "1a", 0.2171, 0.7118, 0.2285], ["O", "1a", 0.4823, 0.2143, 0.9899], ["O", "1a", 0.5255, 0.519, 0.7291], ["O", "1a", 0.7929, 0.2456, 0.2444], ["O", "1a", 0.9762, 0.2431, 0.9714], ["O", "1a", 0.9763, 0.4265, 0.7045], ["N", "1a", 0.0291, 0.7391, 0.4437], ["N", "1a", 0.203, 0.4574, 0.4399], ["N", "1a", 0.2399, 0.2012, 0.6711], ["N", "1a", 0.2578, 0.7451, 0.7586], ["N", "1a", 0.2823, 0.2322, 0.1981], ["N", "1a", 0.2941, 0.4863, 0.9876], ["N", "1a", 0.4803, 0.9411, 0.173], ["N", "1a", 0.4917, 0.9882, 0.6867], ["N", "1a", 0.5129, 0.2054, 0.4924], ["N", "1a", 0.522, 0.7008, 0.4526], ["N", "1a", 0.7073, 0.7034, 0.1808], ["N", "1a", 0.7226, 0.9286, 0.945], ["N", "1a", 0.7435, 0.5076, 0.4793], ["N", "1a", 0.7639, 0.4377, 0.9543], ["N", "1a", 0.7898, 0.0246, 0.4901], ["N", "1a", 0.9926, 0.7476, 0.9443]], "relaxed_in": "r²SCAN", "starting_structure": "a calculated one from the Materials Project"}, "values": {"r²SCAN_gap_without_the_coupling_eV": 2.11, "r²SCAN_gap_with_the_coupling_eV": 2.11, "valence_top_at": "near k = (0.37, −0.42, 0.5)", "conduction_bottom_at": "Γ", "valence_spin_splitting_meV": 7, "valence_spin_splitting_coefficient_α_eV_Å": "under 0.05", "conduction_spin_splitting_meV": 0, "conduction_spin_splitting_coefficient_α_eV_Å": "under 0.05"}, "ground_state": {"method": "r²SCAN", "program": "dft", "energy_above_hull_meV_per_atom": 0, "magnetic_order": "none"}, "notes_on_the_results": {"notes": ["Without the coupling, neither edge is a threefold level that lies clear of the other bands, so no split-off energy is given.", "Spins at the valence edge: the band's two branches lie 6.7 meV apart. The edge lies 0.097 Å⁻¹ from the zone-boundary point k = (−0.5, 0.5, 0.5), where time reversal makes them meet, and 1.8 meV higher than the band there. Near that point they have no splitting that is linear in k, or one with a coefficient under 0.05 eV Å. The fit gives about 0.043, which is too small to be resolved here.", "Spins at the conduction edge: the band's two branches lie within 1 meV of each other. Near Γ they have no splitting that is linear in k, or one with a coefficient under 0.05 eV Å. The fit gives about 0.017, which is too small to be resolved here."]}, "run_times": {"this_property": ["r²SCAN+SOC single point with band energies (40 atoms, 3×3×3 k-mesh, with a search for the band edges over many further k-points): 4.3 min on 16 vCPUs (AMD EPYC)."]}}